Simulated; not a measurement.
{"conductor": "OsAl (CsCl type)", "space_group": "Pm-3m (221)", "shape": "a free-standing wire along [110]", "atoms_in_the_bare_cut's_repeat": "Al4Os4", "nominal_diameter_nm_at_r²SCAN's_lattice": 0.57, "series": ["The wires of OsAl (CsCl type) along [110]"], "about": "The ballistic conductance counts the channels that are open along the current, with the atoms at rest. It's the most that this perfect periodic structure could pass, with ideal contacts, and isn't a resistivity: a real line conducts far less once it's longer than a mean free path, and roughness can scatter its surface's states most.", "method": "Plane-wave PAW DFT in VASP, in r²SCAN, PBEsol, RPBE and PBEsol+SOC, at 450 eV, with the datasets Al and Os, about 11 Å of vacuum and no dipole correction. The structure is r²SCAN's, and in PBEsol and RPBE it's scaled evenly to that method's own bulk volume, without being relaxed again. PBEsol+SOC adds spin–orbit coupling to PBEsol's converged potential, without further self-consistency. The self-consistent run, which gives the work function, has a Gaussian smearing of 0.06 eV, and k-points that span 60 Å or more. In its fixed potential we took the bands and their slopes at 69 k-points in r²SCAN, on a mesh that is 10 times as fine near the Fermi level. Our own script then continued each level linearly across its cell of that mesh, found the chemical potential at 300 K, and averaged the number of open channels over the electrons' energies. The bulk's values are calculated likewise, along the same direction. The nominal diameter and cross-section are those of a cylinder that holds the conductor's atoms at the bulk's mean volume for an atom. The excess energy is at 0 K, over as much of the bulk crystal as its atoms make. 1 fΩ m² is 10⁻¹⁵ Ω m², and one quantum is 77.5 µS.", "structure_found_by": "Of the round cuts of about this diameter through the crystal, we took the one that breaks the fewest bonds for its girth and keeps near the formula, by a count of bonds and not by DFT. It keeps r²SCAN's bulk lattice along its axis, in the shortest repeat. PBEsol relaxed all its atoms, both as cut and from a shaken start with no symmetry. The shaken one ended no lower, to within 5 meV, so r²SCAN then relaxed the other. Longer repeats and other packings weren't searched, so it needn't be the lowest form, and a real wire might reconstruct or break up. r²SCAN's relaxation has 0.1 eV of smearing, and k-points that span 80 Å or more. With those it also tried a start with parallel moments and one with mixed signs. No moment of 0.1 μB stayed that lowers the cell by 3 meV, so the final runs start with no spin. r²SCAN was also searched again with its final run's settings, from parallel and mixed moments, and the lowest settled state is taken if it's over 3 meV lower, in that method alone and with no further relaxation.", "tests": "Our sums gave free electrons' exact conductance within 1% in one, two and three dimensions, but they can miscount at a node or a small gap, usually upwards, unless the mesh there is very fine. Several metals' bulk conductances are within about 1% of those that a second code, our DFT code, gave by another method, and CoSi's and CuAl2's within 3%. A finer mesh moved most tested bulks' by at most about 1%. In six wires, of Cu, Ru, Mo, NiAl, CoSi and NbAs, a cutoff of 600 eV, 5 Å more vacuum or denser k-points in the self-consistent run moved r²SCAN's conductance by at most 1.3%, its excess energy by 0.2% and its work function by 0.09 eV (2%). Two other settings matter more. ", "lab_check": "The conductance hasn't been checked against measurements. The work functions missed our check, on 24 clean faces of ten elements, in films of 1.5 nm or more, against Derry, Kern and Worth's recommended values (as arXiv:1902.07811 quotes them). On average r²SCAN's were 0.28 eV (5.9%) off, PBEsol's 0.20 eV (4.2%) and RPBE's 0.41 eV (8.7%), mostly too low, where our mark was 5%. Their changes between faces were 38 to 43% off, against a mark of 35%, though about 89% had the right sign.", "doubts": ["Some of these results are doubtful; see the notes after them."], "results": {"r²SCAN": {"ballistic_conductance_along": {"[110]": {"in_quanta_of_2e2_over_h": 0.407, "per_area_of_the_cross_section_per_fOhm_m2": 0.124, "the_bulk's_per_fOhm_m2": 1.36, "over_the_bulk's": 0.0913, "quanta_with_the_chemical_potential_shifted_by_eV": {"-0.2": 2.0, "-0.1": 1.7, "+0.1": 1.36, "+0.2": 2.89}, "conductivity_over_the_bulk's_if_all_states_had_one_lifetime": 0.0362}}, "gap_eV": 0.09, "density_of_states_at_the_chemical_potential_per_eV_and_atom_of_the_conductor": 0.146, "the_bulk's_density_of_states": 0.623, "work_function_eV": 4.33, "excess_energy_eV_per_atom": 1.639, "excess_energy_per_nominal_surface_J_m2": 2.77}, "PBEsol": {"lengths_scaled_by": 0.9991, "ballistic_conductance_along": {"[110]": {"in_quanta_of_2e2_over_h": 1.09, "per_area_of_the_cross_section_per_fOhm_m2": 0.332, "the_bulk's_per_fOhm_m2": 1.37, "over_the_bulk's": 0.242, "quanta_with_the_chemical_potential_shifted_by_eV": {"-0.2": 2.06, "-0.1": 2.26, "+0.1": 1.27, "+0.2": 3.61}, "conductivity_over_the_bulk's_if_all_states_had_one_lifetime": 0.103}}, "density_of_states_at_the_chemical_potential_per_eV_and_atom_of_the_conductor": 0.384, "the_bulk's_density_of_states": 0.643, "work_function_eV": 4.33, "excess_energy_eV_per_atom": 1.654, "excess_energy_per_nominal_surface_J_m2": 2.8}, "RPBE": {"lengths_scaled_by": 1.0117, "ballistic_conductance_along": {"[110]": {"in_quanta_of_2e2_over_h": 0.659, "per_area_of_the_cross_section_per_fOhm_m2": 0.196, "the_bulk's_per_fOhm_m2": 1.33, "over_the_bulk's": 0.147, "quanta_with_the_chemical_potential_shifted_by_eV": {"-0.2": 2.15, "-0.1": 2.1, "+0.1": 1.45, "+0.2": 3.79}, "conductivity_over_the_bulk's_if_all_states_had_one_lifetime": 0.0597}}, "gap_eV": 0.06, "density_of_states_at_the_chemical_potential_per_eV_and_atom_of_the_conductor": 0.263, "the_bulk's_density_of_states": 0.683, "work_function_eV": 4.21, "excess_energy_eV_per_atom": 1.408, "excess_energy_per_nominal_surface_J_m2": 2.33}, "PBEsol+SOC": {"lengths_scaled_by": 0.9991, "ballistic_conductance_along": {"[110]": {"in_quanta_of_2e2_over_h": 1.03, "per_area_of_the_cross_section_per_fOhm_m2": 0.314, "the_bulk's_per_fOhm_m2": 1.25, "over_the_bulk's": 0.251, "quanta_with_the_chemical_potential_shifted_by_eV": {"-0.2": 2.85, "-0.1": 1.78, "+0.1": 1.86, "+0.2": 2.14}, "conductivity_over_the_bulk's_if_all_states_had_one_lifetime": 0.197}}, "density_of_states_at_the_chemical_potential_per_eV_and_atom_of_the_conductor": 0.303, "the_bulk's_density_of_states": 0.63}}, "agreement_on_the_conductance_per_area": {"[110]": {"range_across_methods_as_percent_of_their_mean": 86, "it_is": "below the bulk's in every method"}}, "inside_the_wire": {"about": "In r²SCAN. The shares of the conductance along [110] weigh each state by its projections on the atoms' spheres, which favour d orbitals.", "a_bond_joins_atoms_of_the_ideal_cut_within_A": 3.12, "percent_of_the_bulk's_bonds_lost": 46, "mean_change_in_a_bond's_length_percent": 0.4, "widest_distance_across_between_nuclei_A": 4.1, "percent_of_atoms_that_lost_a_bond": 100, "percent_of_the_conductance_on_those": 100}, "structure_in_r²SCAN": {"repeat_A": [[4.2392, 0.0, 0.0]], "currents'_directions": {"[110]": [1.0, 0.0, 0.0]}, "atoms_A": [["Os", 2.12, 3.075, 7.552], ["Al", 0.0, 2.275, 6.234], ["Os", 0.0, 4.925, 7.552], ["Al", 2.12, 5.725, 6.234], ["Al", 0.0, 2.586, 8.776], ["Os", 2.12, 3.419, 5.151], ["Al", 2.12, 5.414, 8.776], ["Os", 0.0, 4.581, 5.151]]}, "notes_on_the_results": {"doubts": ["An atom moved by 0.7 Å from the ideal cut, so this has partly rebuilt itself, and may no longer have the named faces or the crystal's packing.", "In r²SCAN and RPBE it has a gap, so only thermal carriers conduct, and their number is very unsure, as these functionals usually underestimate gaps. The work function is then counted from within that gap.", "In PBEsol and PBEsol+SOC the conductance changes by over half within 0.1 eV of the chemical potential, so a small error in the levels would move it much."]}, "run_times": ["r²SCAN relaxation of a bulk crystal, in VASP (2 atoms): 13 s on 16 vCPUs (AMD EPYC).", "r²SCAN bands of a bulk crystal, in VASP (2 atoms): 427 s on 16 vCPUs (AMD EPYC).", "PBEsol relaxation of a bulk crystal, in VASP, 2 runs (2 atoms): 7 to 10 s each on 16 vCPUs (AMD EPYC, Intel Xeon).", "PBEsol bands of a bulk crystal, in VASP (2 atoms): 176 s on 16 vCPUs (AMD EPYC).", "RPBE relaxation of a bulk crystal, in VASP, 2 runs (2 atoms): 8 to 12 s each on 16 vCPUs (AMD EPYC).", "RPBE bands of a bulk crystal, in VASP (2 atoms): 134 s on 16 vCPUs (Intel Xeon).", "PBEsol bands with spin–orbit coupling of a bulk crystal, in VASP (2 atoms): 697 s on 16 vCPUs (AMD EPYC).", "PBEsol relaxation of a wire, in VASP, 2 runs (8 atoms): 154 to 257 s each on 16 vCPUs (Intel Xeon).", "r²SCAN relaxation of a wire, in VASP (8 atoms): 275 s on 16 vCPUs (AMD EPYC).", "r²SCAN single point of a wire, in VASP, 4 runs (8 atoms): 163 to 531 s each on 16 vCPUs (AMD EPYC, Intel Xeon).", "r²SCAN bands of a wire, in VASP (8 atoms): 430 s on 16 vCPUs (Intel Xeon).", "r²SCAN single point of a bulk crystal, in VASP (2 atoms): 95 s on 16 vCPUs (AMD EPYC).", "PBEsol bands of a wire, in VASP (8 atoms): 234 s on 16 vCPUs (AMD EPYC).", "PBEsol single point of a bulk crystal, in VASP (2 atoms): 38 s on 16 vCPUs (AMD EPYC).", "RPBE bands of a wire, in VASP (8 atoms): 196 s on 16 vCPUs (AMD EPYC).", "RPBE single point of a bulk crystal, in VASP (2 atoms): 53 s on 16 vCPUs (AMD EPYC).", "PBEsol bands with spin–orbit coupling of a wire, in VASP (8 atoms): 908 s on 16 vCPUs (AMD EPYC)."]}